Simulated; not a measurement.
{"series": "Permittivity and gap: anatase TiO₂ with 1 Si for Ti in 8 formula units, as a (101) film under biaxial strain", "what_changes": "the strain", "about": "These values are gathered from the members' own records, and the series may have further members that aren't given here. A pair of members is compared in the methods that have both. The methods disagree on it if two put it in opposite orders, each by more than any stated margin, and it's otherwise too close to tell if one is within that margin. Signs are counted likewise. A percentage is null where the mean size is within the margin. Agreement between methods doesn't show that they're right.", "quantities": [{"quantity": "1000 over the static permittivity normal to the film", "methods_and_checks": ["DFT in VASP at 0 K, in small ordered cells, from structures that the learned potential PET-MAD proposed. Each functional has its own relaxations. A ferroelectric cell's permittivity is that of one frozen domain. So a dopant or strain that makes it more polar can lower it here, and yet raise it at room temperature, by bringing the Curie point nearer. No such permittivity has a check against measurements. Of the checks against measurements that bear on such cells, r²SCAN+rVV10 passed 1 and missed 4, as the members' records say. It missed the check of changes with doping and alloying. A doped cell is one arrangement in one shape of cell, either of which can decide the sign of a change."], "members": [{"member": "−2%", "note": "By formal charges, its ions' shifts give a polarisation in µC/cm² of 1.7 in r²SCAN+rVV10, 1.8 in PBEsol and 1.7 in the LDA.", "r²SCAN+rVV10": 22.6, "PBEsol": 21.7, "LDA": 25.5}, {"member": "0%", "r²SCAN+rVV10": 24.8, "PBEsol": 23.3, "LDA": 26.8}, {"member": "+2%", "note": "By formal charges, its ions' shifts give a polarisation in µC/cm² of 1.7 in r²SCAN+rVV10, 1.6 in PBEsol and 1.5 in the LDA.", "r²SCAN+rVV10": 28.3, "PBEsol": 26.9, "LDA": 31.0}], "agreement": {"margin": 0.4, "all methods": {"on_each_member's_sign": {"agree": 3, "disagree": 0}, "on_each_pair's_order": {"agree": 3, "disagree": 0}}, "PBEsol against r²SCAN+rVV10": {"on_each_member's_sign": {"agree": 3, "disagree": 0}, "on_each_pair's_order": {"agree": 3, "disagree": 0}, "mean_difference": -1.27, "mean_absolute_difference_as_percent_of_the_mean_size": 5.0, "mean_absolute_difference_in_changes_between_members_as_percent_of_their_mean_size": 10.5}, "LDA against r²SCAN+rVV10": {"on_each_member's_sign": {"agree": 3, "disagree": 0}, "on_each_pair's_order": {"agree": 3, "disagree": 0}, "mean_difference": 2.53, "mean_absolute_difference_as_percent_of_the_mean_size": 10.0, "mean_absolute_difference_in_changes_between_members_as_percent_of_their_mean_size": 15.8}}}, {"quantity": "1000 over the mean static permittivity", "methods_and_checks": ["DFT in VASP at 0 K, in small ordered cells, from structures that the learned potential PET-MAD proposed. Each functional has its own relaxations. A ferroelectric cell's permittivity is that of one frozen domain. So a dopant or strain that makes it more polar can lower it here, and yet raise it at room temperature, by bringing the Curie point nearer. No such permittivity has a check against measurements. Of the checks against measurements that bear on such cells, r²SCAN+rVV10 passed 1 and missed 4, as the members' records say. It missed the check of changes with doping and alloying. A doped cell is one arrangement in one shape of cell, either of which can decide the sign of a change."], "members": [{"member": "−2%", "note": "By formal charges, its ions' shifts give a polarisation in µC/cm² of 1.7 in r²SCAN+rVV10, 1.8 in PBEsol and 1.7 in the LDA.", "r²SCAN+rVV10": 30.4, "PBEsol": 29.1, "LDA": 32.9}, {"member": "0%", "r²SCAN+rVV10": 27.3, "PBEsol": 25.8, "LDA": 29.3}, {"member": "+2%", "note": "By formal charges, its ions' shifts give a polarisation in µC/cm² of 1.7 in r²SCAN+rVV10, 1.6 in PBEsol and 1.5 in the LDA.", "r²SCAN+rVV10": 22.5, "PBEsol": 21.1, "LDA": 25.5}], "agreement": {"margin": 0.4, "all methods": {"on_each_member's_sign": {"agree": 3, "disagree": 0}, "on_each_pair's_order": {"agree": 3, "disagree": 0}}, "PBEsol against r²SCAN+rVV10": {"on_each_member's_sign": {"agree": 3, "disagree": 0}, "on_each_pair's_order": {"agree": 3, "disagree": 0}, "mean_difference": -1.4, "mean_absolute_difference_as_percent_of_the_mean_size": 5.2, "mean_absolute_difference_in_changes_between_members_as_percent_of_their_mean_size": 2.5}, "LDA against r²SCAN+rVV10": {"on_each_member's_sign": {"agree": 3, "disagree": 0}, "on_each_pair's_order": {"agree": 3, "disagree": 0}, "mean_difference": 2.5, "mean_absolute_difference_as_percent_of_the_mean_size": 9.4, "mean_absolute_difference_in_changes_between_members_as_percent_of_their_mean_size": 12.7}}}, {"quantity": "the permittivity between fields of ±1 MV/cm normal to the film", "methods_and_checks": ["DFT in VASP at 0 K, in small ordered cells, from structures that the learned potential PET-MAD proposed. Each functional has its own relaxations. Of the checks against measurements that bear on such cells, r²SCAN+rVV10 passed none and missed 1, as the members' records say. A doped cell is one arrangement in one shape of cell, either of which can decide the sign of a change."], "members": [{"member": "−2%", "r²SCAN+rVV10": 44.1, "PBEsol": 45.9, "LDA": 39.1}, {"member": "0%", "r²SCAN+rVV10": 40.3, "PBEsol": 42.8, "LDA": 37.2}, {"member": "+2%", "r²SCAN+rVV10": 35.2, "PBEsol": 37.0, "LDA": 32.3}], "agreement": {"margin": 1.2, "all methods": {"on_each_member's_sign": {"agree": 3, "disagree": 0}, "on_each_pair's_order": {"agree": 3, "disagree": 0}}, "PBEsol against r²SCAN+rVV10": {"on_each_member's_sign": {"agree": 3, "disagree": 0}, "on_each_pair's_order": {"agree": 3, "disagree": 0}, "mean_difference": 2.03, "mean_absolute_difference_as_percent_of_the_mean_size": 5.1, "mean_absolute_difference_in_changes_between_members_as_percent_of_their_mean_size": 7.9}, "LDA against r²SCAN+rVV10": {"on_each_member's_sign": {"agree": 3, "disagree": 0}, "on_each_pair's_order": {"agree": 3, "disagree": 0}, "mean_difference": -3.67, "mean_absolute_difference_as_percent_of_the_mean_size": 9.2, "mean_absolute_difference_in_changes_between_members_as_percent_of_their_mean_size": 23.6}}}, {"quantity": "the gap, in eV", "methods_and_checks": ["DFT in VASP at 0 K, in small ordered cells, from structures that the learned potential PET-MAD proposed. Each functional has its own relaxations, but for the hybrids and any G₀W₀, which are on the r²SCAN+rVV10 structures. Of the checks against measurements that bear on such cells, HSE06 passed 1 and missed none, as the members' records say. A doped cell is one arrangement in one shape of cell, either of which can decide the sign of a change."], "members": [{"member": "−2%", "r²SCAN+rVV10": 2.26, "PBEsol": 1.9, "LDA": 1.89, "HSE06": 3.42, "dielectric-dependent hybrid": 3.32}, {"member": "0%", "r²SCAN+rVV10": 2.18, "PBEsol": 1.81, "LDA": 1.77, "HSE06": 3.34, "dielectric-dependent hybrid": 3.23}, {"member": "+2%", "r²SCAN+rVV10": 2.24, "PBEsol": 1.88, "LDA": 1.84, "HSE06": 3.39, "dielectric-dependent hybrid": 3.29}], "agreement": {"margin": 0.02, "all methods": {"on_each_member's_sign": {"agree": 3, "disagree": 0}, "on_each_pair's_order": {"agree": 2, "disagree": 0, "too_close_to_tell": 1}}, "PBEsol against r²SCAN+rVV10": {"on_each_member's_sign": {"agree": 3, "disagree": 0}, "on_each_pair's_order": {"agree": 2, "disagree": 0, "too_close_to_tell": 1}, "mean_difference": -0.363, "mean_absolute_difference_as_percent_of_the_mean_size": 16.3, "mean_absolute_difference_in_changes_between_members_as_percent_of_their_mean_size": 12.5}, "LDA against r²SCAN+rVV10": {"on_each_member's_sign": {"agree": 3, "disagree": 0}, "on_each_pair's_order": {"agree": 2, "disagree": 0, "too_close_to_tell": 1}, "mean_difference": -0.393, "mean_absolute_difference_as_percent_of_the_mean_size": 17.7, "mean_absolute_difference_in_changes_between_members_as_percent_of_their_mean_size": 50.0}, "HSE06 against r²SCAN+rVV10": {"on_each_member's_sign": {"agree": 3, "disagree": 0}, "on_each_pair's_order": {"agree": 2, "disagree": 0, "too_close_to_tell": 1}, "mean_difference": 1.16, "mean_absolute_difference_as_percent_of_the_mean_size": 51.9, "mean_absolute_difference_in_changes_between_members_as_percent_of_their_mean_size": 12.5}, "dielectric-dependent hybrid against r²SCAN+rVV10": {"on_each_member's_sign": {"agree": 3, "disagree": 0}, "on_each_pair's_order": {"agree": 2, "disagree": 0, "too_close_to_tell": 1}, "mean_difference": 1.05, "mean_absolute_difference_as_percent_of_the_mean_size": 47.3, "mean_absolute_difference_in_changes_between_members_as_percent_of_their_mean_size": 12.5}}}]}